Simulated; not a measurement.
{"formula": "Na2NpI6", "space_group": "R-3", "property": "altermagnetism and spin splitting", "method": {"name": "r²SCAN+rVV10", "program": "dft", "known_error": "Its classing of a given order agreed with a second analysis for all 137 antiferromagnets in our tests, so it is as sure as the calculated order and structure."}, "notes": ["The values leave out spin–orbit coupling.", "The remaining notes are on the crystal's structure and ground state.", "A partly filled 5f shell has several states in r²SCAN, and a calculation can end in one that is up to 0.1 eV per atom above the lowest, with another gap and another ranking of the magnetic orders.", "The moments on neptunium are the spins alone, without the orbital moment, which opposes the spin and is usually as large or larger. The real moments on neptunium, and their order, may be quite different, or they may vanish.", "r²SCAN puts the filled 5f levels of neptunium too high and the empty ones too low, so the real gap may be much wider than r²SCAN's, as it was by 1.5 to 2 eV in our tests of three dioxides.", "With spin–orbit coupling a gap in r²SCAN+rVV10 is usually too narrow, so it needn't be nearer the real one than the gap without.", "r²SCAN+rVV10 can choose the wrong magnetic order, or give one to a crystal that really has none."], "caution": "The crystal's structure or ground state is in some doubt; see the notes after the results.", "structure": {"cell": {"a": 7.695, "c": 20.71}, "sites": [["Na", "6c", 0, 0, 0.3305], ["Np", "3a", 0, 0, 0], ["I", "18f", -0.0064, 0.3128, 0.9146]], "relaxed_in": "r²SCAN+rVV10", "starting_structure": "a calculated one, made by putting other elements into a structure from the Materials Project or the Crystallography Open Database and relaxing it with the learned potential PET-OMat"}, "values": {"is_altermagnet": false, "largest_spin_moment_within_a_sphere_μB": 3.16}, "ground_state": {"method": "r²SCAN+rVV10", "program": "dft", "energy_above_hull_meV_per_atom": 0, "magnetic_order": "antiferromagnetic"}, "notes_on_the_results": {"notes": ["In the calculated order, spins are opposed in 2/3 of the Np–Np pairs at 7.69 Å and in 2/3 at 8.21 Å. The real crystal's pattern can be another.", "It isn't an altermagnet, since a translation takes one spin's atoms to the other's, which makes the two spins' bands the same at every k-point. None of the orders that were searched is one.", "The remaining notes are on the crystal's structure and ground state.", "The spins lie 7.7 Å or more apart and hardly couple, so they would be paramagnetic at all but the lowest temperatures.", "The ground state's band edges weren't searched for again with spin–orbit coupling, so its gap with that may be too wide."]}}